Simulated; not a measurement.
{"formula": "HfCu", "space_group": "P4/nmm", "property": "relaxed structure and formation energy", "method": {"name": "r²SCAN", "program": "our DFT code", "known_error": "On alloys and other crystals with few anions or none in our tests, it missed measured formation enthalpies by 0.05 eV per atom and volumes by 1.5% on average. Its competing phases and elements may have used any of our builds. Put on one zero, their energies agreed within 0.13 meV per atom in nine of ten, but about one magnetic run in fifty ended in another state."}, "notes": ["A learned potential took the relaxation's first steps, and DFT finished it. No distortion of lower symmetry was looked for, except any that an order of spins or orbitals brings, so the crystal may be unstable against one.", "The values with spin–orbit coupling rest on a further run, with no atom moved. All the others leave it out.", "The hull is built from a list of measured and predicted phases of these elements, in the same method. Most of those were relaxed by a learned potential and then loosely by DFT, which in a few left the potential's cell as it was.", "In our tests the cohesive energies of 22 transition metals missed by 0.4 eV per atom on average, and a compound carries its elements' errors in proportion.", "The states at the Fermi level are averaged over about 0.1 eV.", "The formation energy is relative to hcp Hf and fcc Cu."], "structure": {"origin_choice": 2, "cell": {"a": 3.256, "c": 6.292}, "sites": [["Hf", "2c", 0.25, 0.25, 0.1581], ["Cu", "2c", 0.25, 0.25, 0.5974]], "relaxed_in": "r²SCAN", "before_relaxation": {"source": "a calculated one, made by putting other elements into a structure from the Materials Project or the Crystallography Open Database and relaxing it with the learned potential PET-OMat", "space_group": "P4/nmm", "origin_choice": 2, "cell": {"a": 3.294, "c": 6.243}, "sites": [["Hf", "2c", 0.25, 0.25, 0.1564], ["Cu", "2c", 0.25, 0.25, 0.6]]}}, "values": {"formation_energy_eV_per_atom": -0.153, "energy_above_hull_meV_per_atom": 24, "cohesive_energy_eV_per_atom": 5.28, "band_gap_eV": 0.0, "states_at_fermi_level_per_eV_per_atom": 0.54, "unenhanced_sommerfeld_coefficient_mJ_per_K2_per_mol_of_atoms": 1.28, "density_g_per_cm3": 12.05, "volume_Å3_per_atom": 16.68, "magnetic_order": "none", "formation_energy_with_spin_orbit_eV_per_atom": -0.156, "band_gap_with_spin_orbit_eV": 0.0, "states_at_fermi_level_with_spin_orbit_per_eV_per_atom": 0.55, "dimensions_of_bonding": 3, "is_polar": false, "nearest_neighbours_Å": {"Cu–Cu": 2.61, "Hf–Cu": 2.76}, "neighbours": {"Hf": "5 Cu (1 at 2.76 and 4 at 2.77 Å) and 8 Hf (4 at 3.04 and 4 at 3.26 Å)", "Cu": "4 Cu at 2.61 Å and 5 Hf (1 at 2.76 and 4 at 2.77 Å)"}, "lowest_mixture_of_other_formulas": [{"formula": "Hf7Cu10", "space_group": "Cmce", "share_of_atoms": 0.654, "formation_energy_eV_per_atom": -0.19, "structure_is_from": "the Materials Project"}, {"formula": "Hf2Cu", "space_group": "I4/mmm", "share_of_atoms": 0.346, "formation_energy_eV_per_atom": -0.153, "structure_is_from": "the Materials Project"}], "energy_above_that_mixture_meV_per_atom": 24}, "notes_on_the_results": {"notes": ["Only estimates put some other structures of this formula higher, so one may still be lower. They rest on stored DFT results in VASP's r²SCAN, shifted by a fit to the scale of our DFT code's r²SCAN. Only the shift depends on structures that a learned potential relaxed. The nearest are in space groups Cm and Cmcm, and are estimated to lie about 20 and 35 meV per atom higher.", "The relaxed crystal is itself among the listed phases, one built by analogy with a form of HfAu.", "No lower state came from starting with parallel spins."]}, "run_times": {"relaxation_and_ground_state": ["The learned potential PET-MAD, first guess at the structure, which DFT may not use (4 atoms): 10 s on 4 vCPUs (Intel Xeon).", "Our DFT code, r²SCAN single point, 4 runs (4 atoms): from 6 s (486 k-points, light settings) to 9 s (486 k-points, spin-polarised, light settings) on 4 vCPUs (AMD EPYC), summing to 30 s.", "Our DFT code, r²SCAN relaxation (4 atoms, 512 k-points, 6 steps): 12 s on 4 vCPUs (AMD EPYC).", "Our DFT code, r²SCAN relaxation (4 atoms, 3,150 k-points, 5 steps): 15 s on 16 vCPUs (AMD EPYC).", "Our DFT code, r²SCAN single point with band energies (4 atoms, 648 k-points, bands at 288 k-points): 12 s on 4 vCPUs (AMD EPYC).", "Our DFT code, r²SCAN single point with density of states (4 atoms, 1,944 k-points): 19 s on 4 vCPUs (AMD EPYC).", "Our DFT code, r²SCAN+SOC single point with density of states (4 atoms, 1,944 k-points): 21 s on 16 vCPUs (AMD EPYC).", "Together these used 15 vCPU-minutes."]}}